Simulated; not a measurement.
{"formula": "Fr2RbMoF6", "space_group": "Fm-3m", "property": "electric field gradients and quadrupole couplings", "method": {"name": "r²SCAN+U (U = 2.7 eV on Mo)", "program": "dft", "known_error": "In our tests on 74 crystals, none a known magnet or with a U, 83 quadrupole couplings lay typically 10% from the measured ones, but small ones can be far off, and in four salts with nearly degenerate d orbitals Fe's Mössbauer splittings were mostly 1.6 to 3 times too large."}, "notes": ["The gradients are for atoms at rest. Vzz is the tensor's principal value of largest size.", "The gradients are those of the magnetic state, whose order, uneven filling of the orbitals or slight distortion can give a site a gradient or an asymmetry that the structure's symmetry forbids. Where it makes a site's atoms differ, the largest is given.", "The values leave out spin–orbit coupling.", "The remaining notes are on the crystal's structure and ground state.", "Nearly all the compounds of Fr from which the hull is built are copies of like elements' compounds, so a missing competing phase is likelier than usual.", "The gap in r²SCAN+U may be too narrow, but a U on Mo or W can also open a gap in a crystal that is really a metal.", "r²SCAN+U can choose the wrong magnetic order, or give one to a crystal that really has none."], "caution": "The crystal's structure or ground state is in some doubt; see the notes after the results.", "structure": {"cell": {"a": 9.487}, "sites": [["Fr", "8c", 0.25, 0.25, 0.25], ["Rb", "4a", 0, 0, 0], ["Mo", "4b", 0.5, 0.5, 0.5], ["F", "24e", 0.2821, 0, 0]], "relaxed_in": "r²SCAN+U (U = 2.7 eV on Mo)", "starting_structure": "a guess, made by putting other elements into another crystal's structure, with its cell estimated from like compounds, by learned potentials and a fit to DFT's volumes"}, "values": {"sites": {"Fr": {"Vzz_1e21_V_per_m2": 0.0}, "Rb": {"Vzz_1e21_V_per_m2": 0.0}, "Mo": {"Vzz_1e21_V_per_m2": 0.0}, "F": {"Vzz_1e21_V_per_m2": 6.29, "asymmetry": 0.0, "Vzz_axis": "along ⟨100⟩ (towards a neighbouring Mo)"}}}, "ground_state": {"method": "r²SCAN+U", "program": "dft", "energy_above_hull_meV_per_atom": 0, "magnetic_order": "ferromagnetic", "kind_of_order_is_decided_in_this_method": false}, "notes_on_the_results": {"notes": ["Among the atoms of F, Vzz lies along 3 different directions.", "By Löwdin's projections, F's p orbital along the axis of Vzz holds 1.84 electrons, and the two across it 1.95 each on average. These counts move charge from anions to cations, so they compare only between sites with like neighbours, and to about 0.03 electron. In our tests an imbalance of under 0.2 electron followed the gradient poorly.", "The remaining notes are on the crystal's structure and ground state.", "The magnetic order is undecided, since the lowest states are too close to rank with confidence.", "The gap depends on the order: in r²SCAN+U and on the same k-points, another state, with opposed spins and no net moment, has a gap that is 0.07 eV wider."]}, "run_times": {"this_property": ["r²SCAN+U single point with electric field gradients (10 atoms, 6×6×6 k-mesh, spin-polarised): 34 s on 4 vCPUs (Intel Xeon).", "r²SCAN+U single point (10 atoms, 6×6×6 k-mesh, spin-polarised): 35 s on 4 vCPUs (Intel Xeon).", "Together these used 4.6 vCPU-minutes."]}}